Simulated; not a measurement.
{"formula": "KFeTiSe3", "space_group": "P2_1/m", "property": "electric field gradients and quadrupole couplings", "method": {"name": "r²SCAN", "program": "dft", "known_error": "In our tests on 74 crystals, none a known magnet or with a U, 83 quadrupole couplings lay typically 10% from the measured ones, but small ones can be far off, and in four salts with nearly degenerate d orbitals Fe's Mössbauer splittings were mostly 1.6 to 3 times too large."}, "notes": ["The gradients are for atoms at rest. Vzz is the tensor's principal value of largest size. A coupling is the size of eQVzz/h, for the isotope's tabulated quadrupole moment Q (Stone, IAEA, INDC(NDS)-0833, 2021). A site's number counts its element's sites in the structure's order.", "The gradients are those of the magnetic state, whose order, uneven filling of the orbitals or slight distortion can give a site a gradient or an asymmetry that the structure's symmetry forbids. Where it makes a site's atoms differ, the largest is given. An NQR line leaves out the hyperfine field of that order, which would split it.", "The remaining notes are on the crystal's structure and ground state.", "Without a U, r²SCAN can turn an insulating sulfide or selenide with moments into a metal, as r²SCAN did GaV₄S₈ in our tests, though most such metals had no gap in HSE06 either.", "r²SCAN can give a metal moments that are too large, or that the real one lacks, and can choose the wrong order.", "r²SCAN puts the magnetic metals Cr, Fe and Co too low in energy beside many of their compounds, so this crystal's energy above the hull may be too high."], "caution": "Some of these results are doubtful; see the notes after them.", "structure": {"cell": {"a": 8.757, "b": 3.782, "c": 9.438, "beta": 112.94}, "sites": [["K", "2e", 0.2138, 0.25, 0.2465], ["Fe", "2e", 0.0756, 0.25, 0.5945], ["Ti", "2e", 0.6629, 0.25, 0.1415], ["Se", "2e", 0.1294, 0.25, 0.8635], ["Se", "2e", 0.5364, 0.25, 0.8483], ["Se", "2e", 0.7669, 0.25, 0.4531]], "relaxed_in": "r²SCAN", "starting_structure": "a calculated one from the Alexandria database"}, "values": {"sites": {"K": {"Vzz_1e21_V_per_m2": -1.19, "asymmetry": 0.59, "isotope": "39K", "quadrupole_coupling_size_MHz": 1.74, "highest_NQR_line_MHz": 0.918}, "Fe": {"Vzz_1e21_V_per_m2": -2.2, "asymmetry": 0.66}, "Ti": {"Vzz_1e21_V_per_m2": -2.35, "asymmetry": 0.17, "Vzz_axis": "along c", "isotope": "49Ti", "quadrupole_coupling_size_MHz": 14.0, "highest_NQR_line_MHz": 3.0}, "Se1": {"Vzz_1e21_V_per_m2": -1.98, "asymmetry": 0.32}, "Se2": {"Vzz_1e21_V_per_m2": -3.21, "asymmetry": 0.03}, "Se3": {"Vzz_1e21_V_per_m2": 5.42, "asymmetry": 0.5}}}, "ground_state": {"method": "r²SCAN", "program": "dft", "energy_above_hull_meV_per_atom": 18, "magnetic_order": "ferrimagnetic", "kind_of_order_is_decided_in_this_method": false}, "notes_on_the_results": {"notes": ["At K, Fe, Se1, Se2 and Se3, a coarser mesh of k-points may change the gradient by up to a quarter, or by 0.04 × 10²¹ V/m² where it is small.", "The remaining notes are on the crystal's structure and ground state.", "The magnetic order is undecided, since the lowest states are too close to rank with confidence."]}, "run_times": {"this_property": ["r²SCAN single point with electric field gradients, 2 runs (12 atoms, spin-polarised): 96 s (320 k-points) and 3.5 min (700 k-points) on 16 vCPUs (Intel Xeon)."]}}